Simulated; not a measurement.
{"formula": "CaAu2Br8", "space_group": "I422", "property": "relaxed structure and formation energy", "method": {"name": "r²SCAN+rVV10", "program": "dft"}, "notes": ["A learned potential took the relaxation's first steps, and DFT finished it. No distortion of lower symmetry was looked for, except any that an order of spins or orbitals brings, so the crystal may be unstable against one.", "The values with spin–orbit coupling rest on a further run, with no atom moved. All the others leave it out.", "The hull is built from a list of measured and predicted phases of these elements, in the same method. Most of those were relaxed by a learned potential and then loosely by DFT, which in a few left the potential's cell as it was.", "In our tests the cohesive energies of 22 transition metals missed by 0.4 eV per atom on average, and a compound carries its elements' errors in proportion.", "The formation energy is relative to fcc Ca, fcc Au and solid Br₂.", "Our list of phases has no other structure of this formula, so none was compared."], "caution": "Some of these results are doubtful; see the notes after them.", "values": {"formation_energy_eV_per_atom": -0.725, "energy_above_hull_meV_per_atom": 27, "cohesive_energy_eV_per_atom": 2.7, "band_gap_eV": 0.78, "gap_is_direct": false, "least_direct_gap_eV": 0.91, "density_g_per_cm3": 5.47, "volume_Å3_per_atom": 29.6, "magnetic_order": "none", "formation_energy_with_spin_orbit_eV_per_atom": -0.725, "band_gap_with_spin_orbit_eV": 0.7, "least_direct_gap_with_spin_orbit_eV": 0.9, "dimensions_of_bonding": 3, "is_polar": false, "nearest_neighbours_Å": {"Au–Br": 2.46, "Ca–Br": 3.05}, "neighbours": {"Ca": "8 Br at 3.05 Å", "Au": "4 Br at 2.46 Å [AuBr₄ square]", "Br": "1 Au at 2.46 Å and 1 Ca at 3.05 Å"}, "lowest_mixture_of_other_formulas": [{"formula": "AuBr3", "space_group": "P2_1/c", "share_of_atoms": 0.727, "formation_energy_eV_per_atom": -0.172, "structure_is_from": "the Materials Project"}, {"formula": "CaBr2", "space_group": "R-3m", "share_of_atoms": 0.273, "formation_energy_eV_per_atom": -2.298, "structure_is_from": "Alexandria"}], "energy_above_that_mixture_meV_per_atom": 27}, "structure": {"cell": {"a": 7.157, "c": 12.714}, "sites": [["Ca", "2a", 0, 0, 0], ["Au", "4d", 0, 0.5, 0.25], ["Br", "16k", 0.1794, 0.3274, 0.8836]], "relaxed_in": "r²SCAN+rVV10", "before_relaxation": {"source": "a guess, made by putting other elements into a structure that a learned potential had relaxed, and scaling its cell", "space_group": "I422", "cell": {"a": 7.066, "c": 13.344}, "sites": [["Ca", "2a", 0, 0, 0], ["Au", "4d", 0, 0.5, 0.25], ["Br", "16k", 0.1623, 0.3176, 0.8785]]}}, "notes_on_the_results": {"notes": ["Through its 8 Br, Ca shares corners with 8 Au. Through its 4 Br, Au shares corners with 4 Ca.", "The CaBr₂ in the mixture lies 7 meV per atom below a measured form, which is in space group Pnnm (COD 4031227).", "No moments survive from a start with parallel spins.", "The band gap is indirect, from a point near k = (0.17, 0.17, 1) to the zone-boundary point k = (0.5, 0.5, 0). The least direct gap lies at a point near k = (0.43, 0.43, 0). Here k is in the reciprocal axes of the conventional cell.", "In our tests on compounds of Rh, Ir, Pd, Pt or Au with oxygen or a halogen, so narrow a gap in r²SCAN+rVV10 was typically 45 to 65% narrower than HSE06's, which may itself be too wide."], "on_the_method": {"known_error": "On compounds with a large volume per atom in our tests, it missed measured formation enthalpies by 0.06 eV per atom and volumes by 1.7% on average. Its competing phases and elements may have used any of our builds. Put on one zero, their energies agreed within 0.13 meV per atom in nine of ten, but about one magnetic run in fifty ended in another state."}}, "run_times": {"relaxation_and_ground_state": ["The learned potential PET-MAD, first guess at the structure, which DFT may not use (11 atoms): 11 s on 4 vCPUs (AMD EPYC).", "r²SCAN+rVV10 single point, 4 runs (11 atoms): from 12 s (36 k-points) to 24 s (32 k-points, spin-polarised) on 4 vCPUs (Intel Xeon), summing to 80 s.", "r²SCAN+rVV10 relaxation (11 atoms, 75 k-points, 5 steps): 13 s on 16 vCPUs (Intel Xeon).", "r²SCAN+rVV10 single point with band energies, 2 runs (11 atoms, 75 k-points): 10 s (bands at 36 k-points) and 18 s (bands at 63 k-points) on 16 vCPUs (Intel Xeon).", "r²SCAN+rVV10 single point with band energies (11 atoms, 75 k-points, bands at 15 k-points): 21 s on 4 vCPUs (Intel Xeon).", "r²SCAN+rVV10+SOC single point with band energies (11 atoms, 36 k-points, bands at 10 k-points): 17 s on 16 vCPUs (Intel Xeon).", "Together these used 23 vCPU-minutes."]}}